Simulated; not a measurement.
{"formula": "BaAgNpSe3", "space_group": "Cmcm", "property": "magnetic ordering temperature, exchange couplings and magnons", "method": {"name": "r²SCAN+rVV10 fit to collinear orders' energies, with a classical Monte Carlo", "program": "The DFT code and UppASD 6.0.2", "known_error": "Our tests had too few crystals with such spins to give its error."}, "notes": ["These values belong to the calculated collinear order, which may well not be the real one, and another order would have others.", "The couplings are from the energies of collinear orders, with the relaxed crystal held. 12 runs were made, in cells of up to 24 atoms. The k-meshes have 32 to 81 points.", "The Curie–Weiss temperature is much rougher than an ordering temperature, and can have the wrong sign where couplings compete.", "With the same couplings, quantum spins S would have mean-field and Curie–Weiss temperatures (S + 1)/S times as large as these classical ones.", "The remaining notes are on the crystal's structure and ground state.", "A partly filled 5f shell has several states in r²SCAN, and a calculation can end in one that is up to 0.1 eV per atom above the lowest, with another gap and another ranking of the magnetic orders.", "The ground state's moments on neptunium are the spins alone, without the orbital moments that spin–orbit coupling brings. The real moments on neptunium, and their order, may be quite different, or they may vanish.", "r²SCAN puts the filled 5f levels of neptunium too high and the empty ones too low, so the real gap may be much wider than r²SCAN's.", "With spin–orbit coupling a gap in r²SCAN+rVV10 is usually too narrow, so it needn't be nearer the real one than the gap without.", "r²SCAN+rVV10 can choose the wrong magnetic order, or give one to a crystal that really has none."], "caution": "Some of these results are doubtful; see the notes after them.", "structure": {"cell": {"a": 4.322, "b": 14.149, "c": 10.86}, "sites": [["Ag", "4c", 0, 0.4715, 0.25], ["Ba", "4c", 0, 0.7506, 0.25], ["Np", "4a", 0, 0, 0], ["Se", "4c", 0, 0.0816, 0.25], ["Se", "8f", 0, 0.3612, 0.0553]], "relaxed_in": "r²SCAN+rVV10", "starting_structure": "a calculated one from the Alexandria database"}, "values": {"curie_temperature_K": null}, "ground_state": {"method": "r²SCAN+rVV10", "program": "dft", "energy_above_hull_meV_per_atom": 0, "magnetic_order": "ferromagnetic", "kind_of_order_is_decided_in_this_method": false}, "notes_on_the_results": {"notes": ["The fit is too poor for any of the figures below to be given as a value. Such a misfit comes from couplings of more than two spins, from orbitals that are filled differently in different orders, or from longer couplings than could be fitted.", "They are fitted to E = −Σ J e·e over pairs of unit vectors, so a positive J favours parallel spins. There are 4 couplings, out to 7.4 Å, which take in those of longer bonds. Of the couplings, 1 is too small to tell from none, and taken as none. The model lacks a coupling between spins two steps apart along a row of neighbours, at 8.6 Å, which no order in a merely doubled cell can show. The fit misses the energies by 2.4 meV per spin, where those energies span 24 meV per spin. The spins are Np 4.0 μB, by the orders' net moments. Spin–orbit coupling is left out, and the functional describes the f moments of Np badly, so what follows may be far from the truth.", "The chief couplings in meV, each with the first atom's number of such neighbours: Np–Np +7.22 (2 at 4.32 Å), −2.14 (2 at 5.43 Å), +1.57 (4 at 6.94 Å).", "All of one atom's couplings add up to: Np +16.4 meV.", "In the model this order is stable against every small turn, so no spiral, canting or other order lies lower.", "In a classical Monte Carlo (UppASD) it orders at 20 K, against 64 K in mean field. In one direction its order has next to no stiffness, since its layers or chains are hardly coupled or since couplings cancel, and a lone layer or chain of such spins never quite orders. So the Monte Carlo's figure is only an estimate: the temperature at which the order spreads across the finite sample that was simulated, or across one of its layers. Whether and where the real crystal orders would depend on its anisotropy and on quantum fluctuations, which are left out. The Curie–Weiss temperature is +64 K for these classical spins.", "Magnons, by UppASD's linear spin-wave theory without anisotropy: their band is 21 meV wide, and some spins twist almost freely, at least in one direction, so no stiffness is given for the long waves.", "The remaining notes are on the crystal's structure and ground state.", "The magnetic order is undecided, since the lowest states are too close to rank with confidence.", "The gap depends on the order: in r²SCAN+rVV10 and on the same k-points, another state, with opposed spins and no net moment, has a gap that is 0.18 eV wider."]}, "run_times": {"this_property": ["r²SCAN+rVV10 single point, 12 runs (spin-polarised): from 1.8 min (12 atoms, 81 k-points) to 20 min (24 atoms, 32 k-points) on 16 vCPUs (Intel Xeon), summing to 1.7 h.", "UppASD, classical Heisenberg Monte Carlo temperature scan with the model's ground state and spin waves (2 spins and 8 couplings per cell, supercells of some thousands of spins): 20 s on 16 vCPUs (AMD EPYC).", "Together these used 28 vCPU-hours."]}}